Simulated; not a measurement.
{"formula": "Ca2PtCu", "space_group": "P2_1/m", "property": "electric field gradients and quadrupole couplings", "method": {"name": "r²SCAN", "program": "dft", "known_error": "These runs use's own PAW data, which differ from the ground state's."}, "notes": ["The gradients are for atoms at rest. Vzz is the tensor's principal value of largest size. A coupling is the size of eQVzz/h, for the isotope's tabulated quadrupole moment Q (Stone, IAEA, INDC(NDS)-0833, 2021). A site's number counts its element's sites in the structure's order.", "Spin–orbit coupling is left out, which can move the gradients at and beside Pt. In our tests it moved some heavy elements' by next to nothing, and Bi's in Bi₂Se₃ by over half.", "We haven't compared a gradient at Pt with measurement, so the known error doesn't cover it."], "caution": "Some of these results are doubtful; see the notes after them.", "structure": {"cell": {"a": 5.711, "b": 4.251, "c": 8.15, "beta": 110.95}, "sites": [["Ca", "2e", 0.2112, 0.25, 0.4339], ["Ca", "2e", 0.2223, 0.25, 0.924], ["Pt", "2e", 0.6267, 0.25, 0.282], ["Cu", "2e", 0.6342, 0.25, 0.7824]], "relaxed_in": "r²SCAN", "starting_structure": "a calculated one from the Open Quantum Materials Database"}, "values": {"sites": {"Ca1": {"Vzz_1e21_V_per_m2": 0.92, "asymmetry": 0.49, "isotope": "43Ca", "quadrupole_coupling_size_MHz": 0.904, "highest_NQR_line_MHz": 0.189}, "Ca2": {"Vzz_1e21_V_per_m2": -1.17, "asymmetry": 0.18, "isotope": "43Ca", "quadrupole_coupling_size_MHz": 1.15, "highest_NQR_line_MHz": 0.247}, "Pt": {"Vzz_1e21_V_per_m2": 12.9, "asymmetry": 0.3, "Vzz_axis": "along c"}, "Cu": {"Vzz_1e21_V_per_m2": -4.14, "asymmetry": 0.88, "isotope": "63Cu", "quadrupole_coupling_size_MHz": 22.0, "highest_NQR_line_MHz": 12.3}}}, "ground_state": {"method": "r²SCAN", "program": "dft", "energy_above_hull_meV_per_atom": 9, "magnetic_order": "none"}, "notes_on_the_results": {"notes": ["By Löwdin's projections in the DFT code, Pt's d orbitals hold 9.26 electrons, and dxy + dx²−y² − (dxz + dyz)/2 − dz² is −0.02, with z along the axis of Vzz. These counts move charge from anions to cations, so they compare only between sites with like neighbours, and to about 0.03 electron. A positive imbalance makes Vzz more positive, but uneven p orbitals, which aren't counted, often outweigh it.", "The gradient at Pt is what is left of large parts that cancel.", "At Ca1, Ca2 and Cu, a coarser mesh of k-points may change the gradient by up to a quarter, or by 0.04 × 10²¹ V/m² where it is small.", "Where the asymmetry is near 1, Vzz's sign and axis say little."]}, "run_times": {"this_property": ["r²SCAN single point with electric field gradients (8 atoms, 2,160 k-points): 44 s on 16 vCPUs (Intel Xeon).", "r²SCAN single point with electric field gradients on a coarser k-mesh as a check (8 atoms, 1,056 k-points): 2.6 min on 4 vCPUs (Intel Xeon).", "r²SCAN single point (8 atoms, 490 k-points): 14 s on 16 vCPUs (AMD EPYC).", "Together these used 26 vCPU-minutes."]}}